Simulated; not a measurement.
{"formula": "CeAc3N4", "space_group": "Pmn2_1", "property": "orbital make-up of the electronic states", "method": {"name": "r²SCAN, with Löwdin's projections of the states", "program": "our DFT code", "known_error": "In our tests on 61 crystals, our DFT code and VASP agreed within 0.05 eV on a centre and 1 point on a share nine times in ten, but another choice of orbitals often changes a share by 10 to 60% of itself, and typically moves a centre by 0.1 eV, or by 0.3 for an early metal's d and 0.7 for a metal's p."}, "notes": ["Our DFT code projects the states on free atoms' orbitals, made orthogonal by Löwdin's method, and our own script averages over energy, so counts and shares are approximate.", "A shell's centre is the mean energy of the middle 80% of its filled states, over all its element's atoms, and its marks are the means around their 10% and 90% points. Its count includes its share of the bonds, so a formally empty shell has one too.", "What a shell has below the lowest energy that is counted, as in the 2s bands of N, O and F, is left out, so its count can be short.", "Energies are from the Fermi level, and states are counted down to −12 eV. A shell may have gaps between its marks, so its centre is a mean and needn't be a level. Weight in a distant band can pull a mark far out, and the centre too.", "Densities of states are of both spins, and are converged to about 5%, except beside narrow peaks and in dips. Those at the Fermi level are averaged over about 0.1 eV, so beside a steep edge they take in its tail.", "Most metals' empty p shells aren't projected on, so their neighbours' counts and shares take in part of that weight.", "The d shells of Ce and Ac are wide enough to take in part of the neighbours' states, so their weight in the filled states and at the Fermi level can be too high.", "The f shell of Ac is empty in the free atom, so its count is mixed in from other states, and its weight in the filled states and at the Fermi level depends much on the projection.", "These states are calculated without spin–orbit coupling, which would split Ce 4f.", "The remaining notes are on the crystal's structure and ground state.", "r²SCAN leaves the 4f electron of trivalent Ce at the Fermi level, which can make an insulator a metal. A partly filled 4f shell has several states in r²SCAN, and a calculation can end in one that is up to 0.1 eV per atom above the lowest.", "r²SCAN can give a metal moments that are too large, or that the real one lacks, and can choose the wrong order."], "caution": "The crystal's structure or ground state is in some doubt; see the notes after the results.", "structure": {"cell": {"a": 10.646, "b": 5.374, "c": 5.657}, "sites": [["Ce", "2a", 0, 0.2386, 0], ["Ac", "2a", 0, 0.7494, 0.4896], ["Ac", "4b", 0.2509, 0.2498, 0.4941], ["N", "2a", 0, 0.2456, 0.4071], ["N", "2a", 0, 0.7786, 0.9462], ["N", "4b", 0.2374, 0.2527, 0.9557]], "relaxed_in": "r²SCAN", "starting_structure": "a calculated one from the Alexandria database"}, "values": {"filled_shells": {"Ce 5d": {"electrons_per_atom": 1.5, "centre_eV": -2.8, "lower_mark_eV": -3.8, "upper_mark_eV": -1.8}, "Ce 4f": {"electrons_per_atom": 1.1, "centre_eV": -0.6, "lower_mark_eV": -2.6, "upper_mark_eV": 0.0}, "Ac 6d": {"electrons_per_atom": 1.3, "centre_eV": -2.72, "lower_mark_eV": -3.7, "upper_mark_eV": -1.5}, "Ac 5f": {"electrons_per_atom": 0.4, "centre_eV": -2.53, "lower_mark_eV": -4.7, "upper_mark_eV": -1.7}, "N 2p": {"electrons_per_atom": 3.9, "centre_eV": -2.51, "lower_mark_eV": -3.5, "upper_mark_eV": -1.6}}, "states_at_the_fermi_level_per_eV_per_atom": 0.36, "mean_states_per_eV_per_atom_in_ranges_from_the_fermi_level": {"−1.5 to 0 eV": 0.2, "−0.3 to 0 eV": 0.39, "0 to 0.3 eV": 0.13, "0 to 1.5 eV": 0.7}, "shares_at_the_fermi_level_percent": {"Ce 4f": 85, "Ac 6d": 10, "N 2p": 2, "Ac 5f": 2, "Ce 5d": 2}, "states_at_the_fermi_level_per_eV_per_atom_of_its_element": {"Ce 5d": 0.045, "Ce 4f": 2.43, "Ac 6d": 0.091, "Ac 5f": 0.017, "N 2p": 0.015}}, "ground_state": {"method": "r²SCAN", "program": "our DFT code", "energy_above_hull_meV_per_atom": 22, "magnetic_order": "antiferromagnetic", "kind_of_order_is_decided_in_this_method": false}, "notes_on_the_results": {"notes": ["Within 1.5 eV of the Fermi level the density of states, per eV and atom and averaged over about 0.1 eV, is highest (1.77) at the upper end of that range. Unaveraged, it is under 0.002, as in a gap or a very light band, from about −0.86 to −0.56 eV.", "The remaining notes are on the crystal's structure and ground state.", "The magnetic order is undecided, since the lowest states are too close to rank with confidence."]}, "run_times": {"this_property": ["Our DFT code, r²SCAN single point with density of states (32 atoms, 100 k-points, 567-point k-mesh for the density of states, spin-polarised): 19 min on 16 vCPUs (Intel Xeon)."]}}